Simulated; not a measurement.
{"series": "Exchange of Et in TiEt4 with a co-reactant, in the gas", "what_changes": "the co-reactant", "about": "These values are gathered from the members' own records, and the series may have further members that aren't given here. A pair of members is compared in the methods that have both. The methods disagree on it if two put it in opposite orders, each by more than any stated margin, and it's otherwise too close to tell if one is within that margin. Signs are counted likewise. A percentage is null where the mean size is within the margin. Agreement between methods doesn't show that they're right.", "quantities": [{"quantity": "the reaction's enthalpy at 298 K, in kJ/mol", "methods_and_checks": ["Single points, in Gaussian bases, on PBE0-D3(BJ) structures, with shared vibrational and spin–orbit terms. CCSD(T) is in a triple-zeta basis, with MP2's correction to quadruple zeta. A member may never have been made. The check that follows covers only the members that are marked as within it. On 30 measured exchange enthalpies (nearly all the mean, per ligand, of replacing all of a centre's halides, methyls or hydrides with HF or water), ωB97M-V is off by a mean of 5 kJ/mol (11%), and passes the marks that were set beforehand."], "members": [{"member": "HF, which leaves F on the centre and gives H–Et", "ωB97M-V": -236.9, "PBE0-D3(BJ)": -230.9, "r²SCAN-D4": -242.7, "ωB97M(2)": -239.5, "CCSD(T)": -230.6}, {"member": "NH3, which leaves NH2 on the centre and gives H–Et", "ωB97M-V": -115.0, "PBE0-D3(BJ)": -112.4, "r²SCAN-D4": -116.3, "ωB97M(2)": -119.1, "CCSD(T)": -117.9}, {"member": "H2O, which leaves OH on the centre and gives H–Et", "ωB97M-V": -182.5, "PBE0-D3(BJ)": -176.9, "r²SCAN-D4": -184.7, "ωB97M(2)": -186.9, "CCSD(T)": -182.6}, {"member": "H2S, which leaves SH on the centre and gives H–Et", "ωB97M-V": -138.8, "PBE0-D3(BJ)": -144.1, "r²SCAN-D4": -147.4, "ωB97M(2)": -148.0, "CCSD(T)": -143.3}], "agreement": {"margin": 4.0, "all methods": {"on_each_member's_sign": {"agree": 4, "disagree": 0}, "on_each_pair's_order": {"agree": 6, "disagree": 0}}, "PBE0-D3(BJ) against ωB97M-V": {"on_each_member's_sign": {"agree": 4, "disagree": 0}, "on_each_pair's_order": {"agree": 6, "disagree": 0}, "mean_difference": 2.23, "mean_absolute_difference_as_percent_of_the_mean_size": 2.9, "mean_absolute_difference_in_changes_between_members_as_percent_of_their_mean_size": 9.0}, "r²SCAN-D4 against ωB97M-V": {"on_each_member's_sign": {"agree": 4, "disagree": 0}, "on_each_pair's_order": {"agree": 6, "disagree": 0}, "mean_difference": -4.47, "mean_absolute_difference_as_percent_of_the_mean_size": 2.7, "mean_absolute_difference_in_changes_between_members_as_percent_of_their_mean_size": 6.2}, "ωB97M(2) against ωB97M-V": {"on_each_member's_sign": {"agree": 4, "disagree": 0}, "on_each_pair's_order": {"agree": 6, "disagree": 0}, "mean_difference": -5.07, "mean_absolute_difference_as_percent_of_the_mean_size": 3.0, "mean_absolute_difference_in_changes_between_members_as_percent_of_their_mean_size": 4.9}, "CCSD(T) against ωB97M-V": {"on_each_member's_sign": {"agree": 4, "disagree": 0}, "on_each_pair's_order": {"agree": 6, "disagree": 0}, "mean_difference": -0.3, "mean_absolute_difference_as_percent_of_the_mean_size": 2.0, "mean_absolute_difference_in_changes_between_members_as_percent_of_their_mean_size": 8.6}}}, {"quantity": "the saddle point's enthalpy over the separate reactants at 298 K, in kJ/mol", "methods_and_checks": ["Single points, in Gaussian bases, on PBE0-D3(BJ) structures, with shared vibrational and spin–orbit terms. CCSD(T) is in a triple-zeta basis, with MP2's correction to quadruple zeta. A member may never have been made. The check that follows covers only the members that are marked as within it. A check on 9 measured activation energies (of β-hydride elimination from alkyls of B, Al and Ga, and of the decay of SiH4, Si2H6 and GeH4) missed its marks, as only 5 gave a saddle in PBE0. With ωB97M-V added for such saddles, 9 of the same cases give one, and ωB97M-V is off by a mean of 10 kJ/mol (6.3%), and most on Si2H6, whose saddle lies under its products. Its changes between like molecules are 83% off, and too few are clear for a verdict. Any complex of the two reactants isn't calculated here. Where a Lewis acid meets a base such as NH3 or H2O, the barrier from their complex can be higher by 100 kJ/mol or more."], "members": [{"member": "HF, which leaves F on the centre and gives H–Et", "note": "PBE0-D3(BJ) gave no saddle here that could be followed down to both sides, so for this barrier the structures and vibrations of the saddle and the reactants are ωB97M-V's. The saddle lies below the separate reactants, which first bind to each other.", "ωB97M-V": -13.1, "PBE0-D3(BJ)": -14.4, "r²SCAN-D4": -21.3, "ωB97M(2)": -13.2, "CCSD(T)": -11.2}, {"member": "NH3, which leaves NH2 on the centre and gives H–Et", "ωB97M-V": 47.8, "PBE0-D3(BJ)": 37.0, "r²SCAN-D4": 34.4, "ωB97M(2)": 42.4, "CCSD(T)": 39.4}, {"member": "H2O, which leaves OH on the centre and gives H–Et", "ωB97M-V": 9.7, "PBE0-D3(BJ)": 3.6, "r²SCAN-D4": -4.4, "ωB97M(2)": 4.7, "CCSD(T)": 4.8}, {"member": "H2S, which leaves SH on the centre and gives H–Et", "ωB97M-V": 31.2, "PBE0-D3(BJ)": 12.1, "r²SCAN-D4": 11.4, "ωB97M(2)": 24.8, "CCSD(T)": 22.4}], "agreement": {"margin": 4.0, "all methods": {"on_each_member's_sign": {"agree": 3, "disagree": 1}, "on_each_pair's_order": {"agree": 6, "disagree": 0}}, "PBE0-D3(BJ) against ωB97M-V": {"on_each_member's_sign": {"agree": 3, "disagree": 0, "too_close_to_tell": 1}, "on_each_pair's_order": {"agree": 6, "disagree": 0}, "mean_difference": -9.32, "mean_absolute_difference_as_percent_of_the_mean_size": 36.6, "mean_absolute_difference_in_changes_between_members_as_percent_of_their_mean_size": 28.5}, "r²SCAN-D4 against ωB97M-V": {"on_each_member's_sign": {"agree": 3, "disagree": 1}, "on_each_pair's_order": {"agree": 6, "disagree": 0}, "mean_difference": -13.9, "mean_absolute_difference_as_percent_of_the_mean_size": 54.5, "mean_absolute_difference_in_changes_between_members_as_percent_of_their_mean_size": 17.4}, "ωB97M(2) against ωB97M-V": {"on_each_member's_sign": {"agree": 4, "disagree": 0}, "on_each_pair's_order": {"agree": 6, "disagree": 0}, "mean_difference": -4.22, "mean_absolute_difference_as_percent_of_the_mean_size": 16.6, "mean_absolute_difference_in_changes_between_members_as_percent_of_their_mean_size": 9.5}, "CCSD(T) against ωB97M-V": {"on_each_member's_sign": {"agree": 4, "disagree": 0}, "on_each_pair's_order": {"agree": 6, "disagree": 0}, "mean_difference": -5.05, "mean_absolute_difference_as_percent_of_the_mean_size": 23.6, "mean_absolute_difference_in_changes_between_members_as_percent_of_their_mean_size": 17.4}}}]}